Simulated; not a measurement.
{"formula": "Na2CrNpSe4", "space_group": "P2/m", "property": "relaxed structure and formation energy", "method": {"name": "r²SCAN", "program": "dft", "known_error": "On compounds of Pa to Cm in our tests, with or without rVV10, it missed over 50 measured formation enthalpies by 0.07 to 0.08 eV per atom and 147 volumes by 2.2% on average."}, "notes": ["A learned potential took the relaxation's first steps, and DFT finished it. No distortion of lower symmetry was looked for, except any that an order of spins or orbitals brings, so the crystal may be unstable against one.", "The values with spin–orbit coupling rest on a further run, with no atom moved and the spins started along c. All the others leave it out. With Pa to Cm we haven't tested the coupling's effect on the formation energy against measurement, and it can differ much between functionals and between programs.", "The hull is built from a list of measured and predicted phases of these elements, in the same method. Most of those were relaxed by a learned potential and then loosely by DFT, which in a few left the potential's cell as it was.", "In our tests the cohesive energies of 22 transition metals missed by 0.4 eV per atom on average, and a compound carries its elements' errors in proportion.", "In our tests the cohesive energies of Th to Cm missed by up to 1 eV per atom.", "The states at the Fermi level are averaged over about 0.1 eV.", "A label such as Na1 counts that element's sites, in the structure's order.", "The formation energy is relative to bcc Na, antiferromagnetic bcc Cr, α-Np and trigonal Se.", "Our list of phases has no other structure of this formula, so none was compared.", "A partly filled 5f shell has several states in r²SCAN, and a calculation can end in one that is up to 0.1 eV per atom above the lowest, with another gap and another ranking of the magnetic orders.", "The moments on neptunium are the spins alone, without the orbital moment, which opposes the spin and is usually as large or larger. The real moments on neptunium, and their order, may be quite different, or they may vanish.", "Neptunium has no stable isotope, so this crystal is radioactive.", "Without a U, r²SCAN can turn an insulating sulfide or selenide with moments into a metal, as r²SCAN did GaV₄S₈ in our tests, though most such metals had no gap in HSE06 either.", "r²SCAN can give a metal moments that are too large, or that the real one lacks, and can choose the wrong order."], "caution": "Some of these results are doubtful; see the notes after them.", "structure": {"cell": {"a": 6.825, "b": 4.025, "c": 7.343, "beta": 108.47}, "sites": [["Na", "1a", 0, 0, 0], ["Na", "1e", 0.5, 0.5, 0], ["Cr", "1f", 0, 0.5, 0.5], ["Np", "1g", 0.5, 0, 0.5], ["Se", "2m", 0.2147, 0, 0.7145], ["Se", "2n", 0.2361, 0.5, 0.2686]], "relaxed_in": "r²SCAN", "before_relaxation": {"source": "a calculated one from the Alexandria database", "space_group": "P2/m", "cell": {"a": 6.774, "b": 4.043, "c": 7.38, "beta": 108.35}, "sites": [["Na", "1a", 0, 0, 0], ["Na", "1e", 0.5, 0.5, 0], ["Cr", "1f", 0, 0.5, 0.5], ["Np", "1g", 0.5, 0, 0.5], ["Se", "2m", 0.2199, 0, 0.7119], ["Se", "2n", 0.2404, 0.5, 0.2739]]}}, "values": {"formation_energy_eV_per_atom": -1.378, "energy_above_hull_meV_per_atom": 71, "cohesive_energy_eV_per_atom": 3.89, "band_gap_eV": 0.0, "states_at_fermi_level_per_eV_per_atom": 0.23, "unenhanced_sommerfeld_coefficient_mJ_per_K2_per_mol_of_atoms": 0.54, "density_g_per_cm3": 5.65, "volume_Å3_per_atom": 23.92, "magnetic_order": "ferromagnetic", "kind_of_order_is_decided_in_this_method": true, "net_moment_μB_per_formula_unit": 7.0, "formation_energy_with_spin_orbit_eV_per_atom": -1.361, "band_gap_with_spin_orbit_eV": 0.0, "states_at_fermi_level_with_spin_orbit_per_eV_per_atom": 0.25, "dimensions_of_bonding": 3, "is_polar": false, "nearest_neighbours_Å": {"Cr–Se": 2.69, "Np–Se": 2.87, "Na–Se": 2.91}, "neighbours": {"Na1": "6 Se (2 at 2.91 and 4 at 2.92 Å) [NaSe₆ octahedron, angles 79 to 101°]", "Na2": "6 Se (2 at 3.06 and 4 at 3.11 Å) [NaSe₆ octahedron, angles 81 to 99°]", "Cr": "6 Se at 2.69 Å [CrSe₆ octahedron, angles 83 to 97°]", "Np": "6 Se at 2.87 Å [NpSe₆ octahedron, angles 85 to 95°]", "Se1": "2 Cr at 2.69 Å, 1 Np at 2.87 Å and 3 Na (1 at 2.91 and 2 at 3.11 Å)", "Se2": "1 Cr at 2.69 Å, 2 Np at 2.87 Å and 3 Na (2 at 2.92 and 1 at 3.06 Å)"}, "shortest_distances_of_other_pairs_Å": {"Na–Na": 3.96, "Cr–Np": 3.96}, "lowest_mixture_of_other_formulas": [{"formula": "NaCrSe2", "space_group": "R-3m", "share_of_atoms": 0.5, "formation_energy_eV_per_atom": -1.105, "structure_is_from": "the Materials Project"}, {"formula": "NaNpSe2", "space_group": "R-3m", "share_of_atoms": 0.5, "formation_energy_eV_per_atom": -1.793, "structure_is_from": "OQMD"}], "energy_above_that_mixture_meV_per_atom": 71}, "notes_on_the_results": {"notes": ["Through its 6 Se, Na1 shares edges with 6 Na, 4 Cr and 2 Np, and corners with 6 Np. Through its 6 Se, Na2 shares edges with 6 Na, 2 Cr and 4 Np, and corners with 6 Cr. Through its 6 Se, Cr shares edges with 6 Na, 2 Cr and 4 Np, and corners with 6 Na. Through its 6 Se, Np shares edges with 6 Na, 4 Cr and 2 Np, and corners with 6 Na.", "It has no gap, as the valence and conduction bands overlap, by at least 0.34 eV. r²SCAN puts the filled 5f levels of neptunium too high and the empty ones too low, which can close a gap, and then makes its magnetic order unreliable.", "With spin–orbit coupling it has no gap, as the valence and conduction bands, of both spins together, overlap by at least 0.38 eV. Without it there is none, as they overlap by at least 0.34 eV. The two overlaps come from different k-points, so a change in them needn't all be the coupling's."]}, "run_times": {"relaxation_and_ground_state": ["The learned potential PET-OMat, first guess at the structure, which DFT may not use (8 atoms): 10 s on 4 vCPUs (AMD EPYC).", "r²SCAN single point (8 atoms, 54 k-points, spin-polarised): 1.7 min on 4 vCPUs (Intel Xeon).", "r²SCAN single point, 18 runs (spin-polarised): from 21 s (8 atoms, 240 k-points, light settings) to 7.6 min (16 atoms, 240 k-points) on 16 vCPUs, summing to 37 min.", "r²SCAN single point (16 atoms, 240 k-points, spin-polarised): 5.5 min on 32 vCPUs (AMD EPYC).", "r²SCAN relaxation, 2 runs (spin-polarised): 3.5 min (8 atoms, 200 k-points, 6 steps) and 7.4 min (16 atoms, 105 k-points, 7 steps) on 16 vCPUs (Intel Xeon).", "r²SCAN single point with band energies, 3 runs (8 atoms, 480 k-points, spin-polarised): from 6.6 min (bands at 42 k-points) to 7.4 min (bands at 333 k-points) on 16 vCPUs (Intel Xeon), summing to 21 min.", "r²SCAN single point with density of states (8 atoms, 96 k-points, 768-point k-mesh for the density of states, spin-polarised): 2.1 min on 16 vCPUs (Intel Xeon).", "r²SCAN+SOC single point with density of states (8 atoms, 96 k-points, 768-point k-mesh for the density of states): 5.0 min on 16 vCPUs (Intel Xeon).", "r²SCAN+SOC single point with band energies (8 atoms, 96 k-points, bands at 17 k-points): 4.1 min on 16 vCPUs (Intel Xeon).", "Together these used 24 vCPU-hours."]}}